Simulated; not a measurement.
{"formula": "Co(BF4)F", "space_group": "C2/c", "property": "band gap", "method": {"name": "HSE06, without phonons or spin–orbit coupling", "program": "dft", "known_error": "In our tests on 44 magnetic insulators of 3d metals, HSE06 missed the measured gap, mostly an edge of absorption, by 0.7 eV on average, and was usually too wide."}, "notes": ["Whether the gap is direct is judged in the zone of the magnetic cell, which is twice as large as the crystal's primitive cell and folds its bands.", "Excitations within a partly filled d shell can absorb light far below this gap.", "The remaining notes are on the crystal's structure and ground state.", "r²SCAN+U can choose the wrong magnetic order, or give one to a crystal that really has none."], "structure": {"cell": {"a": 6.788, "b": 8.25, "c": 7.151, "beta": 116.93}, "sites": [["Co", "4a", 0, 0, 0], ["B", "4e", 0, 0.3279, 0.25], ["F", "4e", 0, 0.9159, 0.25], ["F", "8f", 0.0903, 0.2302, 0.1478], ["F", "8f", 0.1658, 0.4259, 0.3982]], "relaxed_in": "r²SCAN+U (U = 2.3 eV on Co)", "starting_structure": "a guess, made by putting other elements into another crystal's structure, and relaxing or resizing it with learned potentials"}, "values": {"band_gap_eV": 5.03, "gap_type": "indirect, but nearly direct", "least_direct_gap_eV": 5.04, "sizes_of_the_largest_moments_within_atomic_spheres_μB": {"Co": 2.6}}, "ground_state": {"method": "r²SCAN+U", "program": "dft", "energy_above_hull_meV_per_atom": 0, "band_gap_eV": 3.73, "magnetic_order": "antiferromagnetic"}, "run_times": {"this_property": ["HSE06 single point with band energies (28 atoms, 20 k-points, bands at 8 k-points, spin-polarised): 78 s on 16 vCPUs (AMD EPYC)."]}}